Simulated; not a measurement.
{"formula": "K2NaTlCl6", "space_group": "P2_1/c", "property": "spin–orbit splittings at the band edges", "method": {"name": "r²SCAN with spin–orbit coupling", "program": "dft", "known_error": "In our tests on 11 semiconductors with no atom heavier than tellurium, r²SCAN's split-off energies were typically 5% under the measured ones (in Carrier and Wei, arXiv:cond-mat/0403409), while its gaps are usually too narrow, and its spin splittings have had only one test against measurement (Sakano et al., arXiv:1205.3005)."}, "notes": ["The bands, and so the gap, were made self-consistent with spin–orbit coupling, with no atom moved.", "The crystal has an inversion, which with time reversal keeps every level twofold, so no band's spins are split.", "Coordinates of k are in the reciprocal axes of the conventional cell.", "The remaining notes are on the crystal's structure and ground state.", "The gap of a halide in r²SCAN+rVV10 is typically 25 to 35% too narrow, by our tests."], "caution": "The crystal's structure or ground state is in some doubt; see the notes after the results.", "values": {"r²SCAN_gap_without_the_coupling_eV": 2.85, "r²SCAN_gap_with_the_coupling_eV": 2.85, "valence_top_at": "zone-boundary point k = (0.5, 0, 0)", "conduction_bottom_at": "Γ", "valence_spin_splitting_meV": 0, "valence_spin_splitting_coefficient_α_eV_Å": 0, "conduction_spin_splitting_meV": 0, "conduction_spin_splitting_coefficient_α_eV_Å": 0}, "structure": {"cell": {"a": 7.041, "b": 7.494, "c": 12.356, "beta": 124.35}, "sites": [["K", "4e", 0.2222, 0.081, 0.7506], ["Na", "2a", 0, 0, 0], ["Tl", "2d", 0.5, 0, 0.5], ["Cl", "4e", 0.1473, 0.1867, 0.4504], ["Cl", "4e", 0.269, 0.7037, 0.4509], ["Cl", "4e", 0.3572, 0.0213, 0.2564]], "relaxed_in": "r²SCAN+rVV10", "starting_structure": "a calculated one from the Alexandria database"}, "ground_state": {"method": "r²SCAN+rVV10", "program": "dft", "energy_above_hull_meV_per_atom": 0, "magnetic_order": "none"}, "notes_on_the_results": {"notes": ["Without the coupling, neither edge is a threefold level that lies clear of the other bands, so no split-off energy is given.", "The remaining notes are on the crystal's structure and ground state.", "Learned potentials relaxed some other structures of this formula and put them higher, and DFT didn't calculate them, so one may still be lower."]}, "run_times": {"this_property": ["r²SCAN single point (20 atoms, 24 k-points): 24 s on 4 vCPUs (Intel Xeon).", "r²SCAN single point (20 atoms, 72 k-points): 10 s on 16 vCPUs (Intel Xeon).", "r²SCAN single point with band energies, 2 runs (20 atoms, 24 k-points): 15 s (bands at 40 k-points) and 27 s (bands at 54 k-points) on 16 vCPUs (Intel Xeon).", "r²SCAN+SOC single point with band energies (20 atoms, 24 k-points, with a search for the band edges over many further k-points): 14 s on 16 vCPUs (AMD EPYC).", "Together these used 19 vCPU-minutes."]}}